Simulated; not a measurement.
{"formula": "InGaO3", "space_group": "P6_3/mmc", "property": "band gap under pressure", "method": {"name": "r²SCAN, from cells of slightly less and more volume with the shape and atoms relaxed, at 0 K", "program": "dft", "known_error": "In our tests of r²SCAN on nine mostly stiff crystals without moments, the gap's dE/d ln V was on average 1.0 eV from the measured one and its dE/dP 7 meV per GPa, though a soft crystal's error per GPa can be many times that."}, "notes": ["The remaining notes are on the crystal's structure and ground state.", "The gap of an oxide of Zn, Cd, In or tetravalent Sn in r²SCAN is often half the real one."], "structure": {"cell": {"a": 3.321, "c": 12.046}, "sites": [["In", "2a", 0, 0, 0], ["Ga", "2c", "1/3", "2/3", 0.25], ["O", "2b", 0, 0, 0.25], ["O", "4f", "1/3", "2/3", 0.0875]], "relaxed_in": "r²SCAN", "starting_structure": "a measured one from the Crystallography Open Database"}, "values": {"gap_slope_with_pressure_meV_per_GPa": 40.3, "gap_slope_with_log_volume_eV": -7.97, "least_direct_gap_slope_with_log_volume_eV": -8.63, "hydrostatic_bulk_modulus_GPa": 198}, "ground_state": {"method": "r²SCAN", "program": "dft", "energy_above_hull_meV_per_atom": 0, "band_gap_eV": 2.22, "magnetic_order": "none"}, "notes_on_the_results": {"notes": ["With 2% less and more volume (steps of 0.02 in ln V), and the shape and atoms relaxed, the pressure changes by +4.13 and −3.78 GPa, which is a bulk modulus of 198 GPa. Each 1% of volume changes a by 0.32% and c by 0.35%.", "The r²SCAN gap changes by +160 meV when squeezed and by −158 meV when stretched, so dE/d ln V is −7.97 eV and dE/dP is 40.3 meV per GPa.", "The least direct gap changes by +174 meV when squeezed and by −171 meV when stretched, so its dE/d ln V is −8.63 eV and its dE/dP is 43.6 meV per GPa."]}, "run_times": {"this_property": ["r²SCAN relaxation in a fixed cell, 5 runs (10 atoms, 363 k-points): from 9 s (2 steps) to 22 s (3 steps) on 4 vCPUs, summing to 75 s.", "r²SCAN single point with band energies, 3 runs (10 atoms, 98 k-points, bands at 46 k-points): 4 to 7 s each on 4 vCPUs, summing to 18 s.", "Together these used 6.2 vCPU-minutes."]}}